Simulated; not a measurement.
{"material": "amorphous Ga₀.₇Al₀.₃O₁.₅ on GaN", "family": "amorphous insulators on GaN and silicon carbide", "design": {"channel": "GaN", "host": "Ga", "guest": "Al", "share": 0.3, "nitrogen": 0}, "what": "one cell of amorphous Ga₀.₇Al₀.₃O₁.₅", "formula": "Al15Ga35O75", "method": "Quenched from the melt with the learned potential PET-MAD, which also gave the vibrations, and relaxed with its cell in r²SCAN (our DFT code). The gap with vibrations is from one snapshot, so its difference from the gap at rest is noisy. A gap is at Γ. It passes over one filled level for every 20 anions, and up to as many empty ones that are spread over fewer than ten atoms. The optical permittivity is from r²SCAN in VASP.", "check_against_measurements": {"summary": "Barriers for holes were compared with 18 photoemission values from three groups, mostly of simple oxides on GaN. A change of insulator within one group's values was 0.63 eV off, against 1.03 eV for predicting no change, but among the metal oxides alone it was hardly better than predicting no change. Barriers for electrons failed the same check (1.6 eV off, no better than no change), and oxynitrides, the interface's own dipole and the other properties are unchecked.", "properties": {"barrier for holes": {"bar": "missed, with an error in a change of 0.63 eV, where 0.5 was allowed and predicting no change gives 1.03", "least_change_taken_as_resolved": "0.65 eV"}}, "failed": {"barrier for electrons": "an error in a change of 1.63 eV, against a bar of 0.50 and 1.60 for predicting no change"}}, "known_limit": "Against 12 measured cases on GaN and SiC, ten of this method's conduction edges were within about 0.8 eV, as often high as low. MgO's was about 3 eV too low, and that of an oxide of Al and Ti 1.5 eV too high. So a change in the barrier for electrons between insulators was no better than predicting none.", "caveats": ["By our own rule, a cell is partly crystallised if its cations' strongest Bragg peak is over half a perfect crystal's. Glassy ones have 0.15 to 0.4 of it, and some lie between.", "The hybrid's gaps of these glasses can miss those of real films by about 2 eV either way. Silica's is 9.9 eV against a measured 8.9 (Afanas'ev and Stesmans, 2000), and MgO's barriers on GaN are 2.3 eV for holes and 0.1 for electrons, against a measured 1.2 and 2.8 (Supardan and colleagues, 2019)."], "quench_ps": 14.4, "partly_crystallised": false, "density_g_cm3": 4.596, "optical_permittivity_zz": 3.252, "gap_ev": {"r2scan": 2.983, "hse06": 4.13, "dielectric_dependent_pbe0": 5.454, "dielectric_dependent_pbe0_with_vibrations": 5.251}, "cations": {"Al": {"anions_around": 4.6, "median_bond_angstrom": 1.805}, "Ga": {"anions_around": 4.514, "median_bond_angstrom": 1.892}}, "largest_force_left_ev_angstrom": 0.036, "structure_from_learned_potential": {"lattice_angstrom": [[11.374, 0.0, 0.0], [0.0, 11.374, 0.0], [0.0, 0.0, 11.374]], "sites_fractional": [["O", 0.1598, 0.791, 0.2532], ["O", 0.9513, 0.9108, 0.9175], ["O", 0.5846, 0.4354, 0.2569], ["O", 0.3745, 0.4336, 0.4112], ["Al", 0.5794, 0.3979, 0.8216], ["O", 0.7831, 0.4509, 0.4598], ["Ga", 0.5266, 0.0947, 0.8059], ["O", 0.6839, 0.181, 0.0902], ["Al", 0.4948, 0.7373, 0.0888], ["O", 0.3439, 0.6882, 0.4253], ["O", 0.9912, 0.6058, 0.6303], ["O", 0.7644, 0.9158, 0.2979], ["Ga", 0.1119, 0.5068, 0.6785], ["O", 0.3703, 0.3128, 0.6128], ["Ga", 0.703, 0.6333, 0.9286], ["O", 0.2858, 0.9094, 0.9147], ["Al", 0.4627, 0.4214, 0.5445], ["Al", 0.5284, 0.8019, 0.8256], ["Al", 0.8592, 0.8607, 0.0283], ["Al", 0.0115, 0.7542, 0.5513], ["Ga", 0.5454, 0.9078, 0.5943], ["Ga", 0.7472, 0.0725, 0.2069], ["Ga", 0.2946, 0.4197, 0.0204], ["Ga", 0.413, 0.0822, 0.271], ["O", 0.931, 0.826, 0.6733], ["Ga", 0.0478, 0.0899, 0.1344], ["Ga", 0.7716, 0.1244, 0.9618], ["O", 0.0865, 0.136, 0.9792], ["Al", 0.0682, 0.4651, 0.2163], ["O", 0.7099, 0.4853, 0.8591], ["O", 0.168, 0.5247, 0.3216], ["Ga", 0.5757, 0.4674, 0.0962], ["O", 0.4171, 0.5689, 0.6183], ["O", 0.9278, 0.5177, 0.9809], ["Ga", 0.3747, 0.1583, 0.5547], ["O", 0.5708, 0.0366, 0.2588], ["Ga", 0.855, 0.5853, 0.1242], ["Al", 0.2979, 0.6934, 0.582], ["O", 0.7091, 0.926, 0.6278], ["O", 0.7519, 0.6419, 0.6304], ["O", 0.4694, 0.0934, 0.9605], ["O", 0.4295, 0.2246, 0.1784], ["Ga", 0.491, 0.7025, 0.3791], ["Ga", 0.1, 0.9697, 0.9285], ["O", 0.1178, 0.935, 0.0933], ["O", 0.3441, 0.7415, 0.1007], ["O", 0.9455, 0.3852, 0.2588], ["O", 0.0725, 0.9129, 0.5269], ["O", 0.5186, 0.8535, 0.9859], ["O", 0.1139, 0.7069, 0.9896], ["O", 0.0839, 0.4371, 0.8253], ["Al", 0.0661, 0.7554, 0.1329], ["Ga", 0.196, 0.6768, 0.356], ["O", 0.4308, 0.4449, 0.8164], ["O", 0.5345, 0.2522, 0.778], ["O", 0.5673, 0.6165, 0.0239], ["O", 0.3142, 0.9447, 0.3547], ["O", 0.7459, 0.4648, 0.0915], ["O", 0.9137, 0.0953, 0.6668], ["Ga", 0.3021, 0.9583, 0.7527], ["O", 0.5814, 0.3375, 0.4766], ["Ga", 0.6929, 0.519, 0.3447], ["Ga", 0.2771, 0.7239, 0.959], ["Ga", 0.9743, 0.249, 0.6173], ["O", 0.0097, 0.6098, 0.1792], ["Ga", 0.7752, 0.7908, 0.6942], ["O", 0.4345, 0.1901, 0.3937], ["O", 0.1932, 0.2957, 0.3324], ["Al", 0.2186, 0.4152, 0.4222], ["O", 0.4023, 0.4494, 0.1344], ["O", 0.5632, 0.3521, 0.9798], ["O", 0.7131, 0.1955, 0.5775], ["O", 0.9313, 0.8249, 0.1651], ["O", 0.2654, 0.554, 0.926], ["O", 0.3129, 0.86, 0.6136], ["O", 0.9924, 0.2089, 0.4525], ["Ga", 0.2285, 0.9398, 0.4923], ["O", 0.7782, 0.9889, 0.0573], ["Ga", 0.531, 0.2118, 0.0549], ["Ga", 0.8915, 0.2505, 0.3228], ["Ga", 0.8534, 0.778, 0.3033], ["Ga", 0.5901, 0.612, 0.6136], ["O", 0.5397, 0.7571, 0.6654], ["O", 0.8608, 0.3703, 0.6421], ["O", 0.5827, 0.5903, 0.4473], ["Al", 0.2212, 0.9366, 0.2238], ["Ga", 0.0116, 0.9695, 0.6685], ["O", 0.7707, 0.6362, 0.2615], ["Al", 0.7109, 0.3526, 0.571], ["O", 0.5178, 0.0657, 0.5532], ["O", 0.1419, 0.4184, 0.5521], ["Al", 0.4042, 0.9597, 0.0085], ["O", 0.1372, 0.0697, 0.2714], ["O", 0.227, 0.6218, 0.7075], ["O", 0.6845, 0.7638, 0.8324], ["Al", 0.3534, 0.5719, 0.7852], ["Ga", 0.7557, 0.0754, 0.6733], ["O", 0.918, 0.7276, 0.4351], ["Ga", 0.6086, 0.8917, 0.3074], ["O", 0.2705, 0.2959, 0.9082], ["O", 0.1398, 0.4304, 0.0795], ["Ga", 0.605, 0.1762, 0.4437], ["O", 0.7387, 0.182, 0.3394], ["O", 0.2252, 0.1058, 0.5085], ["Ga", 0.1071, 0.2672, 0.868], ["O", 0.137, 0.975, 0.768], ["Ga", 0.4342, 0.3577, 0.2785], ["O", 0.6931, 0.0762, 0.8243], ["O", 0.4854, 0.941, 0.763], ["O", 0.803, 0.7127, 0.0248], ["Ga", 0.819, 0.3989, 0.9588], ["O", 0.3464, 0.9947, 0.1458], ["O", 0.4021, 0.7091, 0.8428], ["Ga", 0.8635, 0.5309, 0.5787], ["Al", 0.136, 0.1702, 0.3936], ["O", 0.6066, 0.446, 0.6591], ["O", 0.5489, 0.8403, 0.4458], ["O", 0.9099, 0.1349, 0.2014], ["Ga", 0.3677, 0.287, 0.7755], ["O", 0.0968, 0.2277, 0.7161], ["O", 0.8604, 0.252, 0.9182], ["O", 0.1555, 0.7072, 0.5091], ["O", 0.5444, 0.7574, 0.2348], ["O", 0.3546, 0.1155, 0.7286], ["Ga", 0.0871, 0.5389, 0.9571]]}, "structure_after_r2scan": {"lattice_angstrom": [[11.547, -0.208, 0.33], [-0.208, 11.151, 0.171], [0.33, 0.171, 11.367]], "sites_fractional": [["O", 0.1541, 0.7917, 0.2555], ["O", 0.9557, 0.9125, 0.9217], ["O", 0.5653, 0.4274, 0.2581], ["O", 0.3688, 0.4413, 0.4114], ["Al", 0.5823, 0.404, 0.8226], ["O", 0.7842, 0.4605, 0.453], ["Ga", 0.5393, 0.0968, 0.805], ["O", 0.6852, 0.1836, 0.0872], ["Al", 0.4875, 0.7296, 0.0906], ["O", 0.3378, 0.681, 0.4242], ["O", 0.9901, 0.6124, 0.6308], ["O", 0.7632, 0.9073, 0.3077], ["Ga", 0.097, 0.5058, 0.6798], ["O", 0.3754, 0.3206, 0.6126], ["Ga", 0.7046, 0.6368, 0.9324], ["O", 0.2873, 0.9097, 0.9161], ["Al", 0.4639, 0.4355, 0.5309], ["Al", 0.5295, 0.8014, 0.8248], ["Al", 0.8593, 0.8618, 0.0348], ["Al", 0.0123, 0.7656, 0.5561], ["Ga", 0.551, 0.9105, 0.589], ["Ga", 0.7445, 0.076, 0.2059], ["Ga", 0.289, 0.4149, 0.0193], ["Ga", 0.4194, 0.0704, 0.2754], ["O", 0.926, 0.8338, 0.6764], ["Ga", 0.0471, 0.0836, 0.1357], ["Ga", 0.7749, 0.1249, 0.9588], ["O", 0.085, 0.1335, 0.9787], ["Al", 0.0615, 0.4722, 0.2196], ["O", 0.7159, 0.4897, 0.8622], ["O", 0.157, 0.5241, 0.3285], ["Ga", 0.5673, 0.4616, 0.0983], ["O", 0.4196, 0.5752, 0.6196], ["O", 0.9279, 0.5209, 0.9885], ["Ga", 0.3758, 0.1635, 0.555], ["O", 0.5734, 0.0265, 0.25], ["Ga", 0.8498, 0.5842, 0.1289], ["Al", 0.2954, 0.6958, 0.5805], ["O", 0.7115, 0.9357, 0.6182], ["O", 0.754, 0.6577, 0.6089], ["O", 0.4745, 0.0925, 0.9581], ["O", 0.4232, 0.2101, 0.1758], ["Ga", 0.4865, 0.6893, 0.3809], ["Ga", 0.1049, 0.9674, 0.9285], ["O", 0.1201, 0.9329, 0.0945], ["O", 0.3388, 0.7204, 0.1035], ["O", 0.9461, 0.3789, 0.2645], ["O", 0.0712, 0.9247, 0.53], ["O", 0.5119, 0.8487, 0.9828], ["O", 0.1165, 0.7079, 0.9929], ["O", 0.0748, 0.4338, 0.8296], ["Al", 0.0649, 0.7614, 0.1347], ["Ga", 0.1945, 0.679, 0.3584], ["O", 0.4351, 0.4493, 0.8205], ["O", 0.5368, 0.2561, 0.7753], ["O", 0.5635, 0.6136, 0.0237], ["O", 0.31, 0.9466, 0.3546], ["O", 0.7383, 0.4626, 0.0964], ["O", 0.9193, 0.1039, 0.6634], ["Ga", 0.3075, 0.9569, 0.7528], ["O", 0.589, 0.349, 0.4802], ["Ga", 0.6773, 0.4978, 0.3455], ["Ga", 0.2787, 0.7189, 0.9611], ["Ga", 0.9913, 0.2667, 0.6094], ["O", 0.0015, 0.613, 0.1853], ["Ga", 0.7701, 0.7983, 0.6886], ["O", 0.4424, 0.1952, 0.3902], ["O", 0.2215, 0.2927, 0.3341], ["Al", 0.2155, 0.4159, 0.4252], ["O", 0.3911, 0.4379, 0.1329], ["O", 0.5622, 0.3509, 0.9793], ["O", 0.7127, 0.2035, 0.5782], ["O", 0.929, 0.8256, 0.1687], ["O", 0.2591, 0.5495, 0.9212], ["O", 0.3179, 0.8597, 0.6146], ["O", 0.0046, 0.2063, 0.4471], ["Ga", 0.2292, 0.9365, 0.4992], ["O", 0.7769, 0.9882, 0.0602], ["Ga", 0.5337, 0.2057, 0.0567], ["Ga", 0.897, 0.2371, 0.3291], ["Ga", 0.8502, 0.7699, 0.3111], ["Ga", 0.5962, 0.6146, 0.6141], ["O", 0.5524, 0.7597, 0.6687], ["O", 0.873, 0.3791, 0.6265], ["O", 0.5712, 0.5763, 0.452], ["Al", 0.2201, 0.9386, 0.2248], ["Ga", 0.015, 0.9801, 0.6776], ["O", 0.7646, 0.6303, 0.2698], ["Al", 0.7212, 0.363, 0.5759], ["O", 0.5165, 0.0672, 0.5451], ["O", 0.1235, 0.409, 0.5532], ["Al", 0.4035, 0.9568, 0.0056], ["O", 0.1383, 0.0705, 0.2678], ["O", 0.2245, 0.6097, 0.7011], ["O", 0.6838, 0.7674, 0.8333], ["Al", 0.3517, 0.5694, 0.7791], ["Ga", 0.765, 0.0831, 0.667], ["O", 0.9257, 0.7156, 0.4389], ["Ga", 0.6099, 0.8811, 0.3038], ["O", 0.2643, 0.2953, 0.9047], ["O", 0.1357, 0.432, 0.0855], ["Ga", 0.6076, 0.1865, 0.4483], ["O", 0.7387, 0.1798, 0.3403], ["O", 0.231, 0.1066, 0.5075], ["Ga", 0.1031, 0.2654, 0.8648], ["O", 0.1421, 0.9664, 0.7666], ["Ga", 0.4062, 0.3411, 0.2801], ["O", 0.7003, 0.0812, 0.8225], ["O", 0.4907, 0.9446, 0.7604], ["O", 0.7988, 0.7138, 0.0305], ["Ga", 0.8172, 0.402, 0.9615], ["O", 0.3514, 0.9822, 0.1462], ["O", 0.3971, 0.711, 0.8361], ["Ga", 0.8712, 0.5603, 0.5438], ["Al", 0.1457, 0.1646, 0.3916], ["O", 0.6202, 0.4547, 0.666], ["O", 0.5411, 0.8318, 0.446], ["O", 0.9105, 0.1255, 0.2058], ["Ga", 0.3734, 0.2869, 0.776], ["O", 0.0984, 0.2232, 0.715], ["O", 0.8685, 0.2575, 0.9197], ["O", 0.1581, 0.7269, 0.5104], ["O", 0.5389, 0.7486, 0.233], ["O", 0.3543, 0.1173, 0.725], ["Ga", 0.0862, 0.5369, 0.96]]}, "run_times": ["r²SCAN and HSE06 on the channel's crystal in our DFT code (4 atoms): 11 s on 16 vCPUs (Intel Xeon).", "melt, quench and vibrations of the glass with PET-MAD, 6 runs (125 atoms): 1,262 to 3,240 s each on 4 vCPUs (AMD EPYC, Intel Xeon).", "r²SCAN relaxation of the glass in our DFT code, 6 runs (125 atoms): 113 to 561 s each on 16 vCPUs (AMD EPYC, Intel Xeon).", "levels of the glass in our DFT code, once with HSE06 and twice with dielectric-dependent PBE0, 6 runs (125 atoms): 274 to 1,217 s each on 16 vCPUs (AMD EPYC, Intel Xeon).", "melt and quench of the insulator on the channel with PET-MAD, 10 runs (302 atoms): 738 to 2,242 s each on 16 vCPUs (AMD EPYC, Intel Xeon).", "r²SCAN relaxation of the stack in our DFT code, 10 runs (392 atoms): 345 to 750 s each on 16 vCPUs (AMD EPYC, Intel Xeon)."]}